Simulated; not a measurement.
{"formula": "BaMg3GeN4", "space_group": "Cm", "property": "band gap under pressure", "method": {"name": "r²SCAN, from cells of slightly less and more volume with the shape and atoms relaxed, at 0 K", "program": "dft", "known_error": "In our tests of r²SCAN on nine mostly stiff crystals without moments, the gap's dE/d ln V was on average 1.0 eV from the measured one and its dE/dP 7 meV per GPa, though a soft crystal's error per GPa can be many times that."}, "notes": ["The remaining notes are on the crystal's structure and ground state.", "The gap in r²SCAN is typically 20 to 30% too narrow, by our tests."], "caution": "Some of these results are doubtful; see the notes after them.", "values": {"gap_slope_with_pressure_meV_per_GPa": null, "gap_slope_with_log_volume_eV": null, "least_direct_gap_slope_with_log_volume_eV": -4.52, "hydrostatic_bulk_modulus_GPa": 113}, "structure": {"cell": {"a": 11.927, "b": 3.425, "c": 8.448, "beta": 134.58}, "sites": [["Ba", "2a", 0, 0, 0], ["Mg", "2a", 0.1858, 0, 0.5604], ["Mg", "2a", 0.3807, 0, 0.202], ["Mg", "2a", 0.6517, 0, 0.8329], ["Ge", "2a", 0.8116, 0, 0.4483], ["N", "2a", 0.259, 0, 0.8624], ["N", "2a", 0.4059, 0, 0.6244], ["N", "2a", 0.6205, 0, 0.3739], ["N", "2a", 0.7862, 0, 0.2087]], "relaxed_in": "r²SCAN", "starting_structure": "a calculated one, made by putting other elements into a structure from the Materials Project or the Crystallography Open Database and relaxing it with the learned potential PET-OMat"}, "ground_state": {"method": "r²SCAN", "program": "dft", "energy_above_hull_meV_per_atom": 17, "band_gap_eV": 2.02, "magnetic_order": "none"}, "notes_on_the_results": {"notes": ["With 2% less and more volume (steps of 0.02 in ln V), and the shape and atoms relaxed, the pressure changes by +2.36 and −2.16 GPa, which is a bulk modulus of 113 GPa. Each 1% of volume changes a by 0.33%, b by 0.29% and c by 0.35%, and the angles too.", "The r²SCAN gap changes by +45 meV when squeezed and by −89 meV when stretched. Those make no single slope, as the bottom of the conduction bands moves to another k-point when squeezed. The squeezed side alone gives a dE/d ln V of −2.27 eV and the stretched side −4.44, and neither counts as a result.", "The least direct gap changes by +92 meV when squeezed and by −89 meV when stretched, so its dE/d ln V is −4.52 eV and its dE/dP is 40.0 meV per GPa."]}, "run_times": {"this_property": ["r²SCAN relaxation in a fixed cell, 7 runs (9 atoms, 375 k-points): from 13 s (2 steps) to 30 s (5 steps) on 16 vCPUs (AMD EPYC), summing to 2.3 min.", "r²SCAN single point with band energies, 3 runs (9 atoms, 81 k-points): from 13 s to 14 s (both of those: bands at 64 k-points) on 4 vCPUs (AMD EPYC), summing to 41 s.", "Together these used 39 vCPU-minutes."]}}